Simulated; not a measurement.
{"formula": "Cu2HgSnTe4", "space_group": "I-42m", "property": "thermal expansion", "method": {"name": "the quasi-harmonic approximation to first order (Grüneisen's relation), by finite displacements in r²SCAN+rVV10", "program": "The DFT code for the forces and stresses, with our own scripts for the phonons and their sums", "known_error": "In our test of r²SCAN on 24 metals, mostly elements, the mean coefficient near 300 K was typically 10% from the measured one, and nine in ten were within 27%, while along an axis r²SCAN and PBEsol differed by up to 7 × 10⁻⁶/K in seven metals, and by 17 in a layered one."}, "notes": ["The phonons are frozen waves at 3 special wavevectors, in supercells of up to 32 atoms, with the crystal pulled and pushed by up to 0.8%.", "The modes and the stiffness are kept as at 0 K, so above 300 K a real crystal's coefficient usually rises further than these do.", "The full quasi-harmonic approximation, which lets the crystal soften as it swells, is no surer than the first order. Here the full approximation takes each frequency as a straight line in the strain. In our test on seven cubic crystals, a fifth to a third of its rise over the first-order value came from that simplification.", "The listed modes are at the volume of 0 K, and their Grüneisen parameters are for pressure from all sides. A single mode's is less sure than a group's, above all at a low frequency.", "In a metal the axes are much less sure than their mean.", "Left out are defects, melting and other changes of phase, and any anharmonicity beyond the modes' shift with strain.", "A mean coefficient is over the directions, and at one temperature unless a range is named. The bulk moduli are Reuss's bound. Those at 0 and 300 K are the static lattice's at those temperatures' volumes, so they have only the softening that comes from swelling. The modes are grouped by frequency, and their Grüneisen parameters are weighted by heat capacity. Those, the thermal pressures and any compliances are at the volume of 0 K with zero-point motion, and the mean coefficient is the thermal pressure over three times the modulus there.", "Wavevectors q are in the reciprocal axes of the conventional cell.", "The values leave out spin–orbit coupling.", "The remaining notes are on the crystal's structure and ground state.", "r²SCAN+rVV10 puts Cu's and Ag's filled d levels too high, so such a compound's gap is typically 0.6 to 1.1 eV too narrow, and can close."], "values": {"mean_linear_expansion_at_300_K_1e-6_per_K": 9.4, "expansion_by_axis_at_300_K_1e-6_per_K": {"a": 10.6, "b": 10.6, "c": 7.0}, "thermal_pressure_by_axis_at_300_K_MPa_per_K": {"a": 1.5, "b": 1.5, "c": 1.4}, "compliances_at_0_K_per_TPa": {"S11 + S12": 18.3, "S13": -11.7, "S33": 29.7}, "mean_linear_expansion_by_temperature_1e-6_per_K": {"100 K": 6.4, "200 K": 8.8, "300 K": 9.4, "400 K": 9.6, "500 K": 9.8, "700 K": 9.9, "1000 K": 10.0, "1300 K": 10.1}, "mean_linear_expansion_from_300_to_1000_K_1e-6_per_K": 9.8, "fully_quasi_harmonic_expansion_at_300_K_1e-6_per_K": 10.0, "electrons_part_of_expansion_1e-6_per_K": 0.1, "mean_gruneisen_parameter_at_300_K": 1.07, "mean_frequency_by_third_of_the_modes_cm-1": {"lowest": 44, "middle": 119, "highest": 170}, "gruneisen_parameter_by_third_of_the_modes": {"lowest": -0.5, "middle": 1.6, "highest": 2.1}, "part_of_mean_expansion_by_third_of_the_modes_1e-6_per_K": {"lowest": -1.6, "middle": 4.8, "highest": 6.1}, "thermal_pressure_at_300_K_MPa_per_K": 1.4, "zero_point_swelling_percent_of_volume": 0.35, "volume_at_300_K_Å3_per_atom": 30.01, "density_at_300_K_g_per_cm3": 6.62, "static_bulk_modulus_GPa": 52, "bulk_modulus_at_0_K_GPa": 51, "bulk_modulus_at_300_K_GPa": 50, "heat_capacity_at_constant_pressure_at_300_K_J_per_K_mol_atoms": 24.5, "specific_heat_at_300_K_J_per_g_K": 0.205, "calculated_wavevectors": [{"at": "q = (1/4, 0, 1/4)", "percent_of_zone": 25.0, "modes_as_cm-1_and_gruneisen_parameter": [[22, -0.4], [26, -0.3], [37, -0.5], [40, -0.9], [47, 0.4], [52, 0.7], [56, -0.5], [63, -0.6], [65, -0.3], [107, 1.7], [112, 1.7], [120, 1.6], [126, 1.7], [131, 1.9], [135, 1.7], [145, 2.1], [150, 2.5], [159, 2.4], [167, 2.5], [170, 2.64], [171, 2.54], [176, 1.58], [178, 1.43], [187, 1.49]]}, {"at": "q = (1/4, 0, 3/4)", "percent_of_zone": 25.0, "modes_as_cm-1_and_gruneisen_parameter": [[28, -0.8], [31, -0.8], [37, -0.7], [43, -0.8], [48, -0.4], [53, -1.1], [56, -0.6], [60, -0.6], [74, 1.2], [101, 1.5], [108, 1.7], [115, 1.8], [130, 1.9], [132, 1.8], [137, 1.8], [146, 2.1], [150, 2.5], [162, 2.5], [165, 2.5], [169, 2.5], [171, 2.46], [177, 1.62], [179, 1.52], [188, 1.45]]}, {"at": "q = (1/2, 1/4, 1/4)", "percent_of_zone": 50.0, "modes_as_cm-1_and_gruneisen_parameter": [[31, -0.9], [32, -0.8], [34, -0.6], [44, -0.7], [46, -0.6], [49, -0.5], [55, -0.2], [61, 0.0], [90, 1.3], [98, 1.3], [110, 1.6], [113, 1.4], [127, 1.9], [131, 1.9], [137, 1.7], [148, 2.4], [149, 2.4], [162, 2.5], [163, 2.5], [171, 2.62], [172, 2.5], [176, 1.48], [177, 1.48], [188, 1.47]]}]}, "measured": ["Measured: density 6.7539 g/cm³ (tetragonal, calculated from lattice parameters, X-ray diffraction).", "Measured: density 6.81 g/cm³ (tetragonal, calculated from lattice parameters, X-ray diffraction).", "Measured: density 6.66 g/cm³ (tetragonal, directly measured density)."], "structure": {"cell": {"a": 6.22, "c": 12.295}, "sites": [["Cu", "4d", 0, 0.5, 0.25], ["Hg", "2a", 0, 0, 0], ["Sn", "2b", 0, 0, 0.5], ["Te", "8i", 0.2476, 0.2476, 0.3574]], "relaxed_in": "r²SCAN+rVV10", "starting_structure": "a calculated one from the Materials Project"}, "ground_state": {"method": "r²SCAN+rVV10", "program": "dft", "energy_above_hull_meV_per_atom": 2, "magnetic_order": "none"}, "notes_on_the_results": {"notes": ["As a check, another set that samples the zone more coarsely (3 special wavevectors, in supercells of up to 32 atoms) gives a mean coefficient of 9.1 × 10⁻⁶/K and a mean Grüneisen parameter of 1.03, both at 300 K. Along an axis the two sets' coefficients differ by up to 1.1 × 10⁻⁶/K. Both sets were chosen by the learned potentials PET-OMAD and PET-MAD, which give 7.6 and 12.1 × 10⁻⁶/K for the mean coefficient at 300 K, on structures that the potentials relaxed and DFT didn't.", "In the coarser set of wavevectors, the Grüneisen parameters of the groups of modes differ by up to 0.14, and their mean frequencies by up to 1%.", "Modes with a negative Grüneisen parameter cancel 15% of what the rest adds to the mean coefficient. In the coarser set that share is 19%.", "In DFT the crystal has no imaginary mode at the wavevectors that were calculated for these numbers, near the volume that zero-point motion gives it. The electrons are smeared by 0.25 eV, which can hide an instability that comes from states near the Fermi level. The crystal is stable throughout the zone in the learned potentials PET-OMAD, PET-MAD and PET-OMat, on structures that the potentials relaxed and DFT didn't.", "A separate calculation of its harmonic spectrum, by frozen waves, found no imaginary mode at its own wavevectors."]}, "run_times": {"this_property": ["The learned potential PET-OMAD, relaxation, and quasi-harmonic phonons in supercells (8-atom unit cell): 1.9 min on 4 vCPUs (Intel Xeon).", "The learned potential PET-MAD, relaxation, and quasi-harmonic phonons in supercells (8-atom unit cell): 2.3 min on 4 vCPUs (Intel Xeon).", "The learned potential PET-OMat, relaxation, and quasi-harmonic phonons in supercells (8-atom unit cell): 76 s on 4 vCPUs (Intel Xeon).", "r²SCAN+rVV10 single point, 14 runs (8 atoms, 392 k-points): 34 to 47 s each on 4 vCPUs (AMD EPYC), summing to 9.8 min.", "r²SCAN+rVV10 single point, 256 runs (32 atoms): from 30 s (36 k-points) to 98 s (48 k-points) on 16 vCPUs, summing to 3.7 h.", "Together these used 60 vCPU-hours."]}}